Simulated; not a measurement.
{"formula": "Sr2CaAu2", "space_group": "P4/mbm", "property": "Mössbauer parameters", "of": {"nucleus": "197Au"}, "method": {"name": "r²SCAN", "program": "dft", "known_error": "Those of linear gold(I) were 11 to 38% too small, and those of square-planar gold(III) up to 1.9 mm/s off, most of all where the measured one is near zero."}, "notes": ["Spin–orbit coupling is left out, which can move the gradients at and beside Au. In our tests it moved some heavy elements' by next to nothing, and Bi's in Bi₂Se₃ by over half.", "The line was fitted to shifts from −1.47 to +2.45 mm/s, so one outside that range may be further off."], "values": {"sites": {"Au": {"isomer_shift_mm_per_s": null, "quadrupole_splitting_mm_per_s": 0.81, "Vzz_1e21_V_per_m2": 6.98, "asymmetry": 0.79, "Vzz_axis": "along c"}}}, "structure": {"cell": {"a": 8.223, "c": 4.525}, "sites": [["Sr", "4g", 0.1642, 0.6642, 0], ["Ca", "2b", 0, 0, 0.5], ["Au", "4h", 0.3675, 0.8675, 0.5]], "relaxed_in": "r²SCAN", "starting_structure": "a calculated one from the Alexandria database"}, "ground_state": {"method": "r²SCAN", "program": "dft", "energy_above_hull_meV_per_atom": 16, "magnetic_order": "none"}, "notes_on_the_results": {"notes": ["The parameters are for atoms at rest. Velocities are for the γ ray of 77.3 keV. The splitting has the sign of eQVzz, for the ground level's tabulated quadrupole moment Q of +547 mb (Stone, IAEA, INDC(NDS)-0833, 2021).", "At Au the isomer shift comes out as +6.95 mm/s.", "By Löwdin's projections in the DFT code, Au's d orbitals hold 9.71 electrons, and dxy + dx²−y² − (dxz + dyz)/2 − dz² is 0.00, with z along the axis of Vzz. These counts move charge from anions to cations, so they compare only between sites with like neighbours, and to about 0.03 electron. A positive imbalance makes Vzz more positive, but uneven p orbitals, which aren't counted, often outweigh it.", "The isomer shift is against a source in Pt, from the density at the nucleus by a straight line that is fitted to the measured shifts of 12 sites. It misses those by nearly a fifth of their range, so the shift isn't given as a value."]}, "run_times": {"this_property": ["r²SCAN single point with electric field gradients (10 atoms, 1,274 k-points): 63 s on 4 vCPUs (Intel Xeon).", "r²SCAN single point with electric field gradients on a coarser k-mesh as a check (10 atoms, 648 k-points): 60 s on 4 vCPUs (Intel Xeon).", "r²SCAN single point (10 atoms, 300 k-points): 22 s on 4 vCPUs (AMD EPYC).", "Together these used 9.7 vCPU-minutes."]}}